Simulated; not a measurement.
{"formula": "Hf2Pd6Au", "space_group": "C2/m", "property": "plasma frequency and Fermi velocity", "method": {"name": "r²SCAN", "program": "The DFT code and BoltzTraP2 26.3.1", "known_error": "In our tests on 28 metals, its plasma frequencies missed the measured ones by 13% in the median and were mostly too high, most of all in the magnets Fe and FeSn, at 1.7 and 2.6 times the measured."}, "notes": ["BoltzTraP2 interpolated the bands from 2921 irreducible k-points. The sums over the Fermi surface are at 300 K, without spin–orbit coupling. The plasma frequency is Drude's, unscreened. All electrons are taken to have one mean free path λ, which isn't calculated. Correlations that make electrons heavier are left out."], "structure": {"cell": {"a": 9.018, "b": 4.013, "c": 8.453, "beta": 108.55}, "sites": [["Hf", "4i", 0.3246, 0, 0.7655], ["Pd", "4i", 0.0027, 0, 0.3328], ["Pd", "4i", 0.3346, 0, 0.1095], ["Pd", "4i", 0.3373, 0, 0.4459], ["Au", "2a", 0, 0, 0]], "relaxed_in": "r²SCAN", "starting_structure": "a calculated one from the Alexandria database"}, "values": {"plasma_frequency_eV": 3.53, "rms_fermi_velocity_1e5_m_per_s": 3.48, "resistivity_times_mean_free_path_1e-16_ohm_m2": 15.8, "lowest_plasma_frequency_eV": 3.36, "highest_plasma_frequency_eV": 3.82, "resistivity_times_mean_free_path_along_best_axis_1e-16_ohm_m2": 14.5, "resistivity_times_mean_free_path_along_worst_axis_1e-16_ohm_m2": 17.6}, "ground_state": {"method": "r²SCAN", "program": "dft", "energy_above_hull_meV_per_atom": 94, "magnetic_order": "none"}, "notes_on_the_results": {"notes": ["The plasma frequency is 3.82 eV at 17° from [101], 3.40 at 13° from [10−1] and 3.36 along b, with a root mean square of 3.53. On their own k-mesh, these sums have 0.64 states per eV and atom at the Fermi level.", "The resistivity times λ is 14.5 × 10⁻¹⁶ Ω m² along b, 15.7 at 16° from [101] and 17.6 at 12° from [10−1], with a harmonic mean of 15.8."]}, "run_times": {"this_property": ["r²SCAN single point with band energies, 10 runs (9 atoms, 320 k-points): from 13 s (bands at 163 k-points) to 41 s (bands at 616 k-points) on 16 vCPUs, summing to 4.8 min.", "BoltzTraP2, band interpolation and Boltzmann transport, 4 runs (9 atoms, 4 bands): from 4 s (163 irreducible k-points) to 55 s (2,921 irreducible k-points) on 4 vCPUs (Intel Xeon), summing to 75 s.", "Together these used 82 vCPU-minutes."]}}